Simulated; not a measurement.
{"formula": "MnCoB3", "space_group": "Cmcm", "property": "Bader charges", "method": {"name": "r²SCAN, with Bader's analysis of the density", "program": "our DFT code", "known_error": "In our tests on over 100 crystals, our DFT code's and VASP's mean charges of an element differed by 0.01 e in the median, and by about 0.3 e at most, in perchlorates, where our DFT code's match a calculation with all the electrons."}, "notes": ["Sites are numbered by element in the order of the structure's list, and are given only where an element's atoms differ by 0.05 e or more.", "A Bader charge is not an oxidation state: in a salt it's usually smaller, and in an alloy it also counts how the atoms share the space.", "Our own script averages the atoms' charges, and gives any maximum of the density on a bond between two like atoms of a non-metal or metalloid to those atoms.", "Electrons between the atoms, as in an electride, count as an atom's unless the density has a maximum there.", "The remaining notes are on the crystal's structure and ground state.", "r²SCAN puts the magnetic metals Cr, Fe and Co too low in energy beside many of their compounds, so one that has been made can seem unstable, most of all where that element is among its competing phases.", "r²SCAN can give a metal moments that are too large, or that the real one lacks, and can choose the wrong order."], "values": {"mean_charges_e": {"Mn": 1.0, "Co": 0.27, "B": -0.42}, "charges_of_unlike_sites_e": {"B1": -0.48, "B2": -0.52, "B3": -0.27}, "mean_basin_volumes_Å3": {"Mn": 8.1, "Co": 9.0, "B": 7.1}}, "structure": {"cell": {"a": 2.955, "b": 17.491, "c": 2.979}, "sites": [["Mn", "4c", 0, 0.0741, 0.25], ["Co", "4c", 0, 0.7953, 0.25], ["B", "4c", 0, 0.3756, 0.25], ["B", "4c", 0, 0.4749, 0.25], ["B", "4c", 0, 0.679, 0.25]], "relaxed_in": "r²SCAN", "starting_structure": "a calculated one from the Alexandria database"}, "ground_state": {"method": "r²SCAN", "program": "our DFT code", "energy_above_hull_meV_per_atom": 28, "magnetic_order": "antiferromagnetic"}, "run_times": {"this_property": ["Our DFT code, r²SCAN single point with Bader charges (20 atoms, 616 k-points, spin-polarised): 67 s on 16 vCPUs (AMD EPYC)."]}}